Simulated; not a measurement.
{"formula": "Ba2SnS3F2", "space_group": "Pnma", "property": "lattice thermal conductivity", "of": {"temperature_K": 600}, "method": {"name": "the phonons' Boltzmann equation with three-phonon, four-phonon and isotope scattering, and wave-like tunnelling between branches, on forces from r²SCAN", "program": "The DFT code, phono3py 4.13 and FourPhonon 1.3, with our own scripts for the force constants", "known_error": "In our test of r²SCAN near 300 K on 7 crystals with such strongly damped phonons, it was typically a factor of 1.4 from the measured value, and mostly too low."}, "notes": ["The conductivity is a mean over directions, for the perfect lattice as it is at 0 K, whether or not that survives to this temperature.", "The force constants were fitted to the forces in 46 randomly displaced supercells, with Born charges found by perturbation theory with r²SCAN.", "The strongest bonds set the cubic forces' share, which says little of a loosely held atom.", "The carriers' medians are weighted by the heat that each mode carries, and that of the free path needn't be the product of the other two. These medians follow whichever modes still carry the heat, so more scattering can raise them.", "Branches are counted from the lowest at each wavevector.", "The phonons' mesh has 147 wavevectors, and a listed mode's share of the heat is that of all its equivalent wavevectors together. The modes nearest Γ also stand for the longer waves that the mesh misses, so their shares, and those of the lowest frequencies, depend on the mesh.", "Tunnelling between branches is in the conductivity, and is left out of the shares of the heat and of the medians.", "The grains' walls are taken to scatter every phonon. The values by axis within one grain have the bulk crystal's tunnelling.", "An element's sites are numbered in the order in which the structure lists them.", "Wavevectors q are in the reciprocal axes of the conventional cell.", "The values leave out spin–orbit coupling.", "The remaining notes are on the crystal's structure and ground state.", "The gap in r²SCAN is typically 20 to 30% too narrow, by our tests."], "caution": "Some of these results are doubtful; see the notes after them.", "structure": {"cell": {"a": 6.255, "b": 19.333, "c": 6.361}, "sites": [["Ba", "8d", 0.247, 0.076, -0.0025], ["Sn", "4c", 0.3431, 0.25, 0.5838], ["S", "4c", 0.2368, 0.25, 0.9584], ["S", "8d", 0.2568, 0.6373, -0.0159], ["F", "8d", 0.0009, 0.4993, 0.2528]], "relaxed_in": "r²SCAN", "starting_structure": "a measured one from the Crystallography Open Database"}, "values": {"conductivity_W_per_m_K": 1.3, "conductivity_by_axis_W_per_m_K": {"a": 1.5, "b": 1.3, "c": 1.0}, "isotopically_pure_conductivity_W_per_m_K": 1.3, "conductivity_in_100_nm_grains_W_per_m_K": 1.0, "conductivity_by_axis_within_one_100_nm_grain_W_per_m_K": {"a": 1.2, "b": 0.95, "c": 0.84}, "frequency_below_which_heat_is_carried_in_100_nm_grains_cm-1": {"50%": 41, "90%": 104}, "percent_of_heat_by_the_lowest_three_branches_in_100_nm_grains": 50, "lattice_thermal_diffusivity_mm2_per_s": 0.76, "isochoric_heat_capacity_MJ_per_m3_K": 1.69, "heat_carriers": {"median_free_path_nm": 20, "median_speed_km_per_s": 2.1, "median_lifetime_ps": 7.5, "percent_of_heat_capacity_that_carries_half_the_heat": 0.59}, "frequency_below_which_heat_is_carried_cm-1": {"50%": 37, "90%": 92}, "percent_of_heat_by_frequency_cm-1": {"0 to 20": 16, "20 to 40": 40, "40 to 60": 23, "60 to 80": 8, "80 to 100": 5, "100 to 120": 2, "120 to 140": 1, "140 to 160": 0, "160 to 180": 0, "180 to 200": 1, "over 200": 5}, "percent_of_heat_by_branch": {"1": 22, "2": 20, "3": 17, "4": 8, "5": 10, "6": 3, "7 to 96": 21}, "modes_that_carry_the_most_heat": [{"branch": 3, "at": "q = (0, 1/3, 0)", "equivalent_wavevectors": 2, "frequency_cm-1": 24, "speed_km_per_s": 4.1, "lifetime_ps": 38, "percent_of_heat": 6.3}, {"branch": 1, "at": "q = (0, 0, 1/7)", "equivalent_wavevectors": 2, "frequency_cm-1": 16, "speed_km_per_s": 2.1, "lifetime_ps": 60, "percent_of_heat": 3.6}, {"branch": 1, "at": "q = (1/7, 0, 0)", "equivalent_wavevectors": 2, "frequency_cm-1": 16, "speed_km_per_s": 2.2, "lifetime_ps": 52, "percent_of_heat": 3.4}, {"branch": 3, "at": "q = (1/7, 0, 0)", "equivalent_wavevectors": 2, "frequency_cm-1": 32, "speed_km_per_s": 4.0, "lifetime_ps": 13, "percent_of_heat": 3.0}, {"branch": 2, "at": "q = (0, 1/3, 1/7)", "equivalent_wavevectors": 4, "frequency_cm-1": 21, "speed_km_per_s": 2.3, "lifetime_ps": 26, "percent_of_heat": 3.0}, {"branch": 5, "at": "q = (1/7, 1/3, 0)", "equivalent_wavevectors": 4, "frequency_cm-1": 40, "speed_km_per_s": 4.0, "lifetime_ps": 8.2, "percent_of_heat": 2.9}, {"branch": 2, "at": "q = (0, 1/3, 0)", "equivalent_wavevectors": 2, "frequency_cm-1": 14, "speed_km_per_s": 2.5, "lifetime_ps": 46, "percent_of_heat": 2.9}, {"branch": 5, "at": "q = (1/7, 1/3, 1/7)", "equivalent_wavevectors": 8, "frequency_cm-1": 47, "speed_km_per_s": 3.5, "lifetime_ps": 5.4, "percent_of_heat": 2.6}], "heat_capacity_weighted_anharmonic_linewidth_percent_of_frequency": 4.9, "cubic_forces_at_classical_thermal_displacements_percent_of_harmonic": 29, "four_phonon_percent_of_heat_carrying_phonons_scattering": 10, "tunnelling_percent_of_conductivity": 16}, "ground_state": {"method": "r²SCAN", "program": "dft", "energy_above_hull_meV_per_atom": 0, "magnetic_order": "none"}, "notes_on_the_results": {"notes": ["The conductivity would be 10% higher without four-phonon scattering, and unchanged in the relaxation-time approximation.", "Our own correction for the longest sound waves, which phono3py's mesh samples poorly, gives 15% of the conductivity.", "Tunnelling isn't calculated again for the mean values without four-phonon scattering, with one isotope of each element and in grains, but is held at 0.20 W/(m K).", "By the fitted force constants, the lowest optical mode at Γ is 34 cm⁻¹, moving the atoms mostly along c, with 80% of its kinetic energy on Ba and 10% on F; and the lowest mode of the waves that double the cell, at q = (0, 1/2, 0), is 20 cm⁻¹, moving the atoms mostly along c, with 56% of its kinetic energy on Ba, 20% on Sn and 17% on S (12% on S2). Under 40 cm⁻¹ the fit can be off by tens of cm⁻¹, and can hide a weak instability.", "At 600 K its phonons are strongly damped. Heat then also shifts their frequencies, which is left out, and can change the value by a third or more.", "A separate calculation of its harmonic spectrum, by frozen waves, found no imaginary mode at its own wavevectors."]}, "run_times": {"this_property": ["Drawing of randomly displaced supercells: 2 s on 4 vCPUs (AMD EPYC).", "r²SCAN single point, 50 runs: from 11 s (96 atoms, 2 k-points) to 68 s (160 atoms, 3 k-points) on 16 vCPUs, summing to 21 min.", "r²SCAN DFPT permittivity and Born charges with their ground state (32 atoms, 18 k-points, further k-points of its own for the field's response): 1.8 min on 16 vCPUs (Intel Xeon).", "phono3py and FourPhonon, phonon Boltzmann transport with three-phonon scattering and randomly sampled four-phonon processes, after a fit of force constants to given forces (32 atoms, 147 three-phonon q-points): 6.0 min on 16 vCPUs (Intel Xeon).", "Together these used 7.6 vCPU-hours."]}}